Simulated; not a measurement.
{"formula": "VAgAu2", "space_group": "P4/mmm", "property": "electric field gradients and quadrupole couplings", "method": {"name": "r²SCAN", "program": "dft", "known_error": "These runs use the DFT code's usual PAW data, as the ground state did."}, "notes": ["The gradients are for atoms at rest. Vzz is the tensor's principal value of largest size. A coupling is the size of eQVzz/h, for the isotope's tabulated quadrupole moment Q (Stone, IAEA, INDC(NDS)-0833, 2021).", "Spin–orbit coupling is left out, which can move the gradients at and beside Au. In our tests it moved some heavy elements' by next to nothing, and Bi's in Bi₂Se₃ by over half.", "The gradients are those of the magnetic state, whose order, uneven filling of the orbitals or slight distortion can give a site a gradient or an asymmetry that the structure's symmetry forbids. Where it makes a site's atoms differ, the largest is given. An NQR line leaves out the hyperfine field of that order, which would split it.", "The remaining notes are on the crystal's structure and ground state.", "r²SCAN can give a metal moments that are too large, or that the real one lacks, and can choose the wrong order."], "caution": "Some of these results are doubtful; see the notes after them.", "structure": {"cell": {"a": 2.898, "c": 7.974}, "sites": [["V", "1a", 0, 0, 0], ["Ag", "1b", 0, 0, 0.5], ["Au", "2h", 0.5, 0.5, 0.2362]], "relaxed_in": "r²SCAN", "starting_structure": "a calculated one from the Alexandria database"}, "values": {"sites": {"V": {"Vzz_1e21_V_per_m2": -0.78, "asymmetry": 0.0, "isotope": "51V", "quadrupole_coupling_size_MHz": 0.976, "highest_NQR_line_MHz": 0.209}, "Ag": {"Vzz_1e21_V_per_m2": 2.19, "asymmetry": 0.0}, "Au": {"Vzz_1e21_V_per_m2": -2.12, "asymmetry": 0.0, "Vzz_axis": "along c", "isotope": "197Au", "quadrupole_coupling_size_MHz": 28.0, "highest_NQR_line_MHz": 14.0}}}, "ground_state": {"method": "r²SCAN", "program": "dft", "energy_above_hull_meV_per_atom": 1, "magnetic_order": "antiferromagnetic"}, "notes_on_the_results": {"notes": ["By Löwdin's projections in the DFT code, Au's d orbitals hold 9.69 electrons, and dxy + dx²−y² − (dxz + dyz)/2 − dz² is 0.00, with z along the axis of Vzz. These counts move charge from anions to cations, so they compare only between sites with like neighbours, and to about 0.03 electron. A positive imbalance makes Vzz more positive, but uneven p orbitals, which aren't counted, often outweigh it.", "The gradient at Au is less sure than the known error says. Those of linear gold(I) were 11 to 38% too small, and those of square-planar gold(III) up to 1.9 mm/s off, most of all where the measured one is near zero.", "At V and Ag, a coarser mesh of k-points may change the gradient by up to a quarter, or by 0.04 × 10²¹ V/m² where it is small."]}, "run_times": {"this_property": ["r²SCAN single point with electric field gradients (8 atoms, 2,744 k-points, spin-polarised): 35 s on 16 vCPUs (Intel Xeon).", "r²SCAN single point with electric field gradients on a coarser k-mesh as a check, 3 runs (8 atoms, 1,352 k-points, spin-polarised): 82 s to 3.9 min each on 4 vCPUs (Intel Xeon), summing to 8.0 min.", "r²SCAN search for the lowest filling of the orbitals with electric field gradients on a coarser k-mesh as a check (8 atoms, 1,352 k-points, spin-polarised): 2.8 min on 4 vCPUs (Intel Xeon).", "r²SCAN single point (8 atoms, 648 k-points, spin-polarised): 65 s on 4 vCPUs (Intel Xeon).", "Together these used 57 vCPU-minutes."]}}